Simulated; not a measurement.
{"formula": "Ca5Ni2As", "space_group": "I4/mcm", "property": "Bader charges", "method": {"name": "r²SCAN, with Bader's analysis of the density", "program": "our DFT code", "known_error": "In our tests on over 100 crystals, our DFT code's and VASP's mean charges of an element differed by 0.01 e in the median, and by about 0.3 e at most, in perchlorates, where our DFT code's match a calculation with all the electrons."}, "notes": ["Sites are numbered by element in the order of the structure's list, and are given only where an element's atoms differ by 0.05 e or more.", "A Bader charge is not an oxidation state: in a salt it's usually smaller, and in an alloy it also counts how the atoms share the space.", "Our own script averages the atoms' charges, and gives any maximum of the density on a bond between two like atoms of a non-metal or metalloid to those atoms.", "Electrons between the atoms, as in an electride, count as an atom's unless the density has a maximum there."], "values": {"mean_charges_e": {"Ca": 1.25, "Ni": -1.97, "As": -2.29}, "charges_of_unlike_sites_e": {"Ca1": 1.2, "Ca2": 1.26}, "mean_basin_volumes_Å3": {"Ca": 16.6, "Ni": 35.6, "As": 47.2}}, "structure": {"cell": {"a": 7.484, "c": 14.381}, "sites": [["Ca", "4c", 0, 0, 0], ["Ca", "16l", 0.1774, 0.6774, 0.1401], ["Ni", "8h", 0.3938, 0.8938, 0], ["As", "4a", 0, 0, 0.25]], "relaxed_in": "r²SCAN", "starting_structure": "a calculated one, made by putting other elements into a structure from the Materials Project or the Crystallography Open Database and relaxing it with the learned potential PET-OMat"}, "ground_state": {"method": "r²SCAN", "program": "our DFT code", "energy_above_hull_meV_per_atom": 69, "magnetic_order": "none"}, "run_times": {"this_property": ["Our DFT code, r²SCAN single point with Bader charges (16 atoms, 245 k-points): 53 s on 4 vCPUs (AMD EPYC)."]}}